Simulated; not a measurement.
{"formula": "FrSc(SeO4)2", "space_group": "P-3", "property": "refractive index and optical absorption", "method": {"name": "r²SCAN by independent particles, moved to HSE06's gap, without excitons, local fields, phonons or spin–orbit coupling", "program": "dft", "known_error": "In our tests on 54 crystals with direct gaps over 1.2 eV, it missed the refractive index measured below the gap by 3% on average, while Abbe numbers were about a quarter too high, and absorption near the edge was often only half the measured."}, "notes": ["The onsets share the error of HSE06's gap. In our tests on 19 crystals other than halides to which it gave over 6 eV, HSE06 missed the measured gap, mostly an edge of absorption, by 0.65 eV on average, and was usually too narrow.", "The remaining notes are on the crystal's structure and ground state.", "Nearly all the compounds of Fr from which the hull is built are copies of like elements' compounds, so a missing competing phase is likelier than usual.", "The gap in r²SCAN is typically 20 to 30% too narrow, by our tests."], "caution": "Some of these results are doubtful; see the notes after them.", "values": {"refractive_index_at_long_wavelengths": 1.66, "electronic_permittivity": 2.75, "refractive_index_at_589_nm": 1.68, "refractive_index_at_589_nm_by_polarisation": {"across c": 1.67, "along c": 1.68}, "birefringence_at_long_wavelengths": 0.005, "birefringence_at_589_nm": 0.004, "abbe_number": 51, "onset_of_direct_absorption_at_1_per_μm_eV": 6.35, "onset_above_band_gap_eV": 0.13, "onset_of_direct_absorption_at_10_per_μm_eV": 6.62, "direct_absorption_at_589_nm_per_μm": 0, "efficiency_of_an_ideal_solar_cell_0.5_μm_thick_by_direct_absorption_percent": 0.0}, "structure": {"cell": {"a": 5.263, "c": 9.144}, "sites": [["Fr", "1a", 0, 0, 0], ["Sc", "1b", 0, 0, 0.5], ["Se", "2d", "1/3", "2/3", 0.304], ["O", "2d", "1/3", "2/3", 0.1271], ["O", "6g", 0.0678, 0.3486, 0.3646]], "relaxed_in": "r²SCAN", "starting_structure": "a guess, made by putting other elements into another crystal's structure, with its cell estimated from like compounds, by learned potentials and a fit to DFT's volumes"}, "ground_state": {"method": "r²SCAN", "program": "dft", "energy_above_hull_meV_per_atom": 0, "magnetic_order": "none"}, "notes_on_the_results": {"notes": ["Every transition is moved up by 1.40 eV, which makes the least direct gap 6.32 eV, as in HSE06. The band gap in HSE06 is 6.21 eV, and without phonons nothing is absorbed between the two.", "The transition across r²SCAN's least direct gap, at M, is weak: its Kane energy 2|p|²/m is 0.07 eV, as a mean over polarisations (0.07 across c and 0.08 along c). The first transition at that point whose mean Kane energy is 1 eV or more lies 1.05 eV higher.", "The polarisations' onsets lie close together: their spread, from where one reaches 1 per μm to where all do, is 0.01 eV.", "Up to 13 eV, the mean ε₂, smoothed by 0.1 eV, has peaks of 3.4 at 7.6 eV, 3.2 at 8.9 eV, 2.4 at 9.8 eV and 2.6 at 11.6 eV.", "Spin–orbit coupling, which is left out, narrows the least direct gap by 0.08 eV, and may move the onsets by as much."]}, "run_times": {"this_property": ["HSE06 single point (12 atoms, 32 k-points): 16 s on 16 vCPUs (Intel Xeon).", "r²SCAN single point with independent-particle optics, 2 runs (12 atoms, 75 k-points): 22 s (1 k-point for the optics, 32 empty bands) and 22 min (49 empty bands, k·p interpolation between the k-points) on 4 vCPUs (Intel Xeon).", "Together these used 93 vCPU-minutes."]}}